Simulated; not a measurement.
{"formula": "Y2Cu4SnGe3", "space_group": "P-4m2", "property": "Mössbauer parameters", "of": {"nucleus": "119Sn"}, "method": {"name": "r²SCAN", "program": "dft", "known_error": "In our tests its isomer shifts missed 27 measured ones by 0.12 mm/s on average, and its splittings were typically a quarter off, and too large for tin(II)."}, "notes": ["The parameters are for atoms at rest. Velocities are for the γ ray of 23.87 keV. The splitting has the sign of eQVzz, for the excited level's tabulated quadrupole moment Q of −132 mb (Stone, IAEA, INDC(NDS)-0833, 2021).", "The isomer shift is against CaSnO₃ or SnO₂, from the density at the nucleus by a straight line that is fitted to the measured shifts of 27 sites. How well it ranks similar crystals hasn't been tested.", "Spin–orbit coupling is left out, which can move the gradients at and beside Sn. In our tests it moved some heavy elements' by next to nothing, and Bi's in Bi₂Se₃ by over half.", "The remaining notes are on the crystal's structure and ground state.", "r²SCAN puts grey tin, the reference for Sn, about 0.1 eV per atom too far below white tin, the metal (against the real difference in Mehl et al., arXiv:2010.07168). So a metal's formation energy can be about 0.1 eV too high for each Sn atom, as our fit to measured intermetallics also finds, with a wide scatter. That changes its energy above the hull only where elemental Sn is a competing phase."], "structure": {"cell": {"a": 4.096, "c": 10.503}, "sites": [["Y", "2g", 0, 0.5, 0.228], ["Cu", "1a", 0, 0, 0], ["Cu", "1b", 0.5, 0.5, 0], ["Cu", "2g", 0, 0.5, 0.6487], ["Sn", "1c", 0.5, 0.5, 0.5], ["Ge", "1d", 0, 0, 0.5], ["Ge", "2g", 0, 0.5, 0.8714]], "relaxed_in": "r²SCAN", "starting_structure": "a calculated one from the Alexandria database"}, "values": {"sites": {"Sn": {"isomer_shift_mm_per_s": 1.84, "quadrupole_splitting_mm_per_s": 1.4, "Vzz_1e21_V_per_m2": -16.9, "asymmetry": 0, "Vzz_axis": "along c"}}}, "ground_state": {"method": "r²SCAN", "program": "dft", "energy_above_hull_meV_per_atom": 48, "magnetic_order": "none"}, "notes_on_the_results": {"notes": ["By Löwdin's projections, Sn's valence shell holds 1.40 s and 2.95 p electrons, of which the p orbital along the axis of Vzz holds 1.21 electrons, and the two across it 0.87 each on average. These counts move charge from anions to cations, so they compare only between sites with like neighbours, and to about 0.03 electron. In our tests such counts followed large changes of a gradient, but not always those of about 10%. In a few test crystals an s electron was worth about +3.6 mm/s of shift, and a p electron −0.4."]}, "run_times": {"this_property": ["r²SCAN single point with electric field gradients (10 atoms, 2,250 k-points): 39 s on 16 vCPUs (AMD EPYC).", "r²SCAN single point with electric field gradients (10 atoms, 1,024 k-points): 67 s on 4 vCPUs (AMD EPYC).", "r²SCAN single point (10 atoms, 486 k-points): 44 s on 4 vCPUs (AMD EPYC).", "Together these used 18 vCPU-minutes."]}}